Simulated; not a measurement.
{"formula": "SrYZn2", "space_group": "P4/mmm", "property": "plasma frequency and Fermi velocity", "method": {"name": "r²SCAN", "program": "The DFT code and BoltzTraP2 26.3.1", "known_error": "In our tests on 28 metals, its plasma frequencies missed the measured ones by 13% in the median and were mostly too high, most of all in the magnets Fe and FeSn, at 1.7 and 2.6 times the measured."}, "notes": ["BoltzTraP2 interpolated the bands from 476 irreducible k-points. The sums over the Fermi surface are at 300 K, without spin–orbit coupling. The plasma frequency is Drude's, unscreened. All electrons are taken to have one mean free path λ, which isn't calculated. Correlations that make electrons heavier are left out."], "values": {"plasma_frequency_eV": 4.13, "rms_fermi_velocity_1e5_m_per_s": 4.76, "resistivity_times_mean_free_path_1e-16_ohm_m2": 14.7, "lowest_plasma_frequency_eV": 2.17, "highest_plasma_frequency_eV": 4.82, "resistivity_times_mean_free_path_along_best_axis_1e-16_ohm_m2": 11.0, "resistivity_times_mean_free_path_along_worst_axis_1e-16_ohm_m2": 47.0}, "structure": {"cell": {"a": 3.723, "c": 7.395}, "sites": [["Sr", "1a", 0, 0, 0], ["Y", "1b", 0, 0, 0.5], ["Zn", "2h", 0.5, 0.5, 0.2939]], "relaxed_in": "r²SCAN", "starting_structure": "a calculated one from the Alexandria database"}, "ground_state": {"method": "r²SCAN", "program": "dft", "energy_above_hull_meV_per_atom": 64, "magnetic_order": "none"}, "notes_on_the_results": {"notes": ["The plasma frequency is 4.82 eV in the ab plane and 2.17 along c, with a root mean square of 4.13. On their own k-mesh, these sums have 0.74 states per eV and atom at the Fermi level.", "The resistivity times λ is 11.0 × 10⁻¹⁶ Ω m² in the ab plane and 47.0 along c, with a harmonic mean of 14.7."]}, "run_times": {"this_property": ["r²SCAN single point with band energies, 5 runs (4 atoms, 432 k-points): from 9 s (bands at 90 k-points) to 19 s (bands at 320 k-points) on 4 vCPUs (AMD EPYC), summing to 72 s.", "BoltzTraP2, band interpolation and Boltzmann transport, 3 runs (4 atoms, 5 bands): from 5 s (195 irreducible k-points) to 7 s (476 irreducible k-points) on 4 vCPUs (AMD EPYC), summing to 18 s.", "Together these used 6.0 vCPU-minutes."]}}